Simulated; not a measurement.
{"formula": "VHCl4", "space_group": "C2/c", "property": "effective masses", "method": {"name": "r²SCAN+U+rVV10 without spin–orbit coupling or phonons, as the bare bands' conductivity masses, averaged over each edge's carriers at 300 K", "program": "The DFT code and BoltzTraP2 26.3.1"}, "notes": ["A carrier's mass is the harmonic mean over directions.", "The distance to the next band is the least at one k-point, among the states within 0.1 eV of the edge.", "A density-of-states mass is that of one band with both spins which would hold as many carriers.", "The moments are held in their order, which a real crystal may have lost at 300 K. Another order, even of nearly the same energy, can halve or double a heavy mass.", "Values are capped at 50 mₑ. A heavier mass is only rough, and the interpolation's noise can make it far too light.", "These masses can depend strongly on the U, and with the same U two codes differed by a quarter in one of our tests. Real carriers in such a crystal may hop as small polarons, which are left out.", "Coordinates of k are in the reciprocal axes of the conventional cell.", "The remaining notes are on the crystal's structure and ground state.", "In our tests on five chlorides and bromides, the gap in r²SCAN with a U was up to 1.5 eV too narrow.", "r²SCAN+U+rVV10 can choose the wrong magnetic order, or give one to a crystal that really has none."], "caution": "Some of these results are doubtful; see the notes after them.", "values": {"electron_mass_mₑ": 13, "electron_masses_by_direction_mₑ": {"at 20° from [10−1]": 5.1, "at 14° from [101]": 37, "along b": "over 50"}, "electron_mass_within_layers_mₑ": 9.0, "electron_density_of_states_mass_mₑ": 10, "effective_density_of_conduction_states_at_300_K_per_cm3": 7.9e+20, "conduction_bottom_at": "near k = (0.43, 0.02, −0.1)", "distance_to_the_next_conduction_band_of_its_spin_eV": 0.0, "distance_to_the_conduction_bottom_of_the_other_spin_eV": 1.23, "hole_mass_mₑ": 3.7, "hole_masses_by_direction_mₑ": {"at 19° from c": 2.1, "at 19° from the normal to the bc plane": 3.1, "along b": "over 50"}, "hole_mass_within_layers_mₑ": 2.5, "hole_density_of_states_mass_mₑ": 4.5, "effective_density_of_valence_states_at_300_K_per_cm3": 2.4e+20, "valence_top_at": "near k = (0.37, 0.93, 0.39)", "distance_to_the_next_valence_band_of_its_spin_eV": 0.0, "distance_to_the_valence_top_of_the_other_spin_eV": 0.98}, "structure": {"cell": {"a": 5.559, "b": 16.75, "c": 6.158, "beta": 92.88}, "sites": [["V", "4e", 0, 0.0506, 0.25], ["H", "4e", 0, 0.6478, 0.25], ["Cl", "8f", 0.2359, 0.0483, 0.5904], ["Cl", "8f", 0.2455, 0.3475, 0.8833]], "relaxed_in": "r²SCAN+U+rVV10 (U = 1 eV on V)", "starting_structure": "a calculated one from the Alexandria database"}, "ground_state": {"method": "r²SCAN+U+rVV10", "program": "dft", "energy_above_hull_meV_per_atom": 52, "magnetic_order": "ferromagnetic", "kind_of_order_is_decided_in_this_method": false}, "notes_on_the_results": {"notes": ["Electrons, whose edge lies at a point near k = (0.43, 0.02, −0.1): 5.12 mₑ at 20° from [10−1], 37.2 at 14° from [101] and 150 along b, with a harmonic mean of 13.1. Within the layers the mass runs from 5.12 mₑ at 20° from [10−1] to 37.2 at 14° from [101], with a harmonic mean of 9.00. Their density-of-states mass, that of one band with both spins which would hold as many carriers as all their valleys do, is 9.97 mₑ. At the edge's own wavevector, the next band of its spin lies 0.16 eV higher. Among the states within 0.1 eV of the edge, that vertical distance falls to zero. The other spin's edge lies about 1.23 eV higher.", "Holes, whose edge lies at a point near k = (0.37, 0.93, 0.39): 2.06 mₑ at 19° from c, 3.10 at 19° from the normal to the bc plane and 80 along b, with a harmonic mean of 3.66. Within the layers the mass runs from 2.06 mₑ at 19° from c to 3.10 at 19° from the normal to the bc plane, with a harmonic mean of 2.48. Their density-of-states mass, that of one band with both spins which would hold as many carriers as all their valleys do, is 4.48 mₑ. At the edge's own wavevector, the next band of its spin lies 0.20 eV lower. Among the states within 0.1 eV of the edge, that vertical distance falls to zero. The other spin's edge lies about 0.98 eV lower.", "HSE06 puts the conduction bottom near k = (0.37, 0.93, 0.39), so the electrons' masses may differ from these.", "The gap of these bands, 1.40 eV, is well under HSE06's, 2.79, but HSE06 can overstate the gaps of such compounds, so either may be the nearer.", "The remaining notes are on the crystal's structure and ground state.", "The magnetic order is undecided, since the lowest states are too close to rank with confidence.", "The gap depends on the order: in r²SCAN+U+rVV10 and on the same k-points, another state, with opposed spins and no net moment, has a gap that is 0.13 eV wider."], "on_the_method": {"known_error": "We have no test on magnets or on bands as narrow as its electrons' and holes', whose masses depend strongly on the functional and the U, and whose real carriers often hop as small polarons."}}, "run_times": {"this_property": ["r²SCAN+U+rVV10 single point with band energies, 6 runs (12 atoms, 144 k-points, spin-polarised): from 33 s (bands at 264 k-points) to 44 s (bands at 320 k-points) on 16 vCPUs (Intel Xeon), summing to 3.8 min.", "BoltzTraP2, band interpolation and Boltzmann transport (12 atoms, 6 bands, 580 irreducible k-points): 4 s on 4 vCPUs (AMD EPYC).", "Together these used 60 vCPU-minutes."]}}